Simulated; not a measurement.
{"material": "amorphous La₄₆Hf₃₆Si₁₈ oxide", "nominal_atomic_percent": {"Hf": 13.0, "La": 16.61, "O": 63.9, "Si": 6.5}, "how_its_cells_were_made": "The learned potential PET-MAD-S 1.6 cooled 6 melts of about 99 atoms (starting temperature 4200 to 4500 K) at 92 to 99 K/ps, with its pressure corrected to DFT's, to 45% of their starting temperature, and then to 300 K in a few ps. VASP, in r²SCAN+rVV10 without spin, then relaxed each glass's atoms and volume at 0 K. Springs kept the hot anions from pairing. So fast a quench leaves more disorder than a real glass has, and the composition may really crystallise or unmix.", "cell": "Number 6 of 6. One cell's values scatter about the glass's.", "atoms_in_the_cell": {"Hf": 12, "La": 16, "O": 62, "Si": 7}, "structure": {"method": "A learned potential's quench, last relaxed in r²SCAN+rVV10 by our DFT code.", "cubic_cell_side_angstrom": 11.164, "positions_angstrom": {"Hf": [[6.48, 4.84, 4.38], [10.56, 8.35, 0.3], [3.92, 3.58, 6.83], [8.93, 2.95, 2.91], [4.5, 9.95, 8.21], [5.82, 2.99, 1.58], [2.09, 1.0, 6.76], [7.41, 9.89, 9.77], [4.2, 1.54, 9.82], [9.61, 4.43, 10.53], [4.8, 6.03, 1.86], [8.73, 0.16, 1.18]], "La": [[1.0, 0.45, 10.33], [7.83, 8.41, 3.71], [9.02, 6.72, 8.06], [4.41, 6.77, 9.53], [4.87, 9.66, 1.12], [0.26, 0.22, 3.15], [9.88, 3.62, 6.05], [10.42, 5.87, 2.79], [7.62, 6.71, 0.53], [1.95, 3.56, 3.99], [6.69, 3.89, 8.46], [3.75, 9.0, 4.65], [9.95, 0.06, 6.42], [1.45, 8.85, 8.04], [6.73, 0.69, 4.07], [1.65, 4.29, 9.37]], "O": [[8.91, 0.37, 10.14], [1.99, 2.88, 7.57], [10.04, 1.57, 1.88], [2.44, 2.38, 10.35], [6.09, 8.67, 8.99], [5.75, 10.45, 6.56], [2.96, 6.14, 0.52], [10.79, 3.59, 3.57], [8.01, 10.22, 5.37], [10.54, 4.92, 8.82], [0.51, 9.16, 10.04], [10.5, 8.4, 6.9], [3.38, 8.77, 9.4], [4.7, 4.39, 3.02], [10.66, 2.42, 10.07], [8.06, 5.47, 9.83], [1.44, 7.53, 5.49], [10.42, 6.2, 0.11], [4.9, 2.25, 8.08], [8.79, 8.39, 10.19], [5.78, 4.85, 0.6], [0.93, 7.81, 1.58], [6.56, 6.43, 2.78], [3.0, 5.18, 5.76], [1.78, 6.41, 7.83], [3.43, 7.55, 2.59], [0.65, 1.32, 5.38], [0.55, 0.09, 7.93], [4.46, 8.06, 6.95], [9.96, 7.4, 4.54], [3.02, 0.21, 8.71], [1.64, 5.57, 2.72], [9.15, 7.84, 1.87], [5.71, 6.64, 5.17], [8.22, 2.92, 10.0], [3.34, 2.13, 5.5], [2.95, 10.25, 6.48], [5.52, 11.01, 9.67], [5.41, 7.53, 0.48], [3.92, 4.65, 8.63], [4.67, 1.46, 2.4], [7.14, 10.04, 0.61], [0.46, 5.13, 5.74], [8.89, 1.75, 4.67], [2.93, 10.62, 2.96], [5.54, 2.39, 10.92], [10.58, 10.3, 1.03], [3.28, 0.26, 0.51], [9.21, 1.86, 7.82], [8.5, 4.77, 4.21], [7.47, 1.69, 1.67], [5.66, 9.66, 3.42], [5.75, 3.94, 6.03], [0.14, 9.71, 4.8], [8.13, 10.24, 7.88], [8.32, 4.87, 7.03], [8.48, 10.57, 2.97], [8.93, 4.4, 1.39], [1.96, 1.8, 2.34], [6.82, 3.06, 3.45], [7.19, 8.13, 6.52], [6.13, 6.2, 7.9]], "Si": [[1.7, 6.02, 6.26], [5.81, 7.17, 6.68], [9.25, 1.82, 9.44], [3.2, 0.81, 2.08], [7.19, 9.76, 6.67], [11.05, 8.22, 5.37], [2.16, 6.81, 1.79]]}}, "density": {"method": "The volume that VASP's r²SCAN+rVV10 gave after the learned potential's quench.", "known_error": "It was 4% from the measured density (root mean square) in 45 oxide glasses and dense films.", "g_per_cm3": 6.63}, "thermal_conductivity": {"method": "Calculated by the harmonic theory of Allen and Feldman, in r²SCAN+rVV10 without spin, by our plane-wave PAW DFT code. That relaxed the cell's atoms again at its volume, to 0.003 eV/Å, and found its force constants by perturbation theory, at 500 eV and Γ. They were interpolated to 4×4×4 wavevectors, with the long-ranged forces of the Born charges. A mode's diffusivity sums its couplings to the others by the heat flux, and we gave that sum's delta function a Gaussian's standard deviation of 1 meV, which is four spacings of the lower half of the modes. The modes have Bose–Einstein statistics, and the structure is frozen at every temperature. Anharmonicity, the long free paths of sound waves, any electrons' heat and a film's interfaces are left out.", "known_error": "It usually reads low, and it failed its check on films. For about 55 bulk oxide glasses at room temperature, it gave a median 0.8 of the measured value, and 0.65 to 1.1 for eight in ten. About a quarter of those were measured as diffusivities, which we multiplied by our own heat capacities. For 19 oxide and nitride films the median was 0.8 too, but that range was 0.5 to 1.6, and it predicted the changes between one laboratory's films no better than assuming none. In–Zn and In–Ga–Zn oxides read 0.45 to 0.75, and no oxide of Hf or Zr could be checked. Other temperatures are nearly unchecked, and the cold values can be much lower still, as Si₃N₄'s was at 100 K.", "at_300_k_w_per_m_k": 0.679, "along_x_y_and_z_at_300_k_w_per_m_k": [0.667, 0.724, 0.645], "by_temperature_w_per_m_k": {"100 K": 0.374, "150 K": 0.495, "200 K": 0.58, "250 K": 0.638, "300 K": 0.679, "400 K": 0.728, "500 K": 0.756, "600 K": 0.772}}, "dielectric_response": {"method": "Perturbation theory in r²SCAN+rVV10 by our DFT code, on a shifted 2×2×2 mesh, with the ions' part from the harmonic modes at Γ. One soft mode can dominate that part in a cell.", "known_error": "These weren't themselves checked against measurements. In 356 oxide cells both constants were a median 2% above those of a method in VASP, whose static constant erred by about 25% against measured oxides. That one was 1.6 to 1.8 times too high for five of nine films with much La or Zr, and only 0.4 to 0.6 of the four highest measured constants, those of Nb₂O₅, SrTa₂O₆, LaLuO₃ and a bismuth borate.", "electronic_dielectric_constant": 3.87, "static_dielectric_constant": 21.6, "mean_born_charges_e": {"Hf": 4.81, "La": 4.14, "O": -2.37, "Si": 3.27}}, "run_times": ["r²SCAN+rVV10 relaxation, perturbation theory with a field and Allen–Feldman sums in our DFT code (97 atoms): 675 s on 16 vCPUs (AMD EPYC)."]}